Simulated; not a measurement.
{"formula": "Ca3Cr2O8", "space_group": "C2", "property": "band gap", "method": {"name": "HSE06, without phonons or spin–orbit coupling", "program": "dft", "known_error": "In our tests on 44 magnetic insulators of 3d metals, HSE06 missed the measured gap, mostly an edge of absorption, by 0.7 eV on average, and was usually too wide."}, "notes": ["The least direct gap is taken within one spin.", "HSE06 can hold up moments and open a false gap in a compound that is really a metal, as many with one d electron or a mixed valence are.", "Coordinates of k are in the reciprocal axes of the conventional cell.", "The remaining notes are on the crystal's structure and ground state.", "r²SCAN+U can choose the wrong magnetic order, or give one to a crystal that really has none.", "With a U, an order of the d orbitals can distort a crystal far more than it really does."], "values": {"band_gap_eV": 2.3, "gap_type": "indirect, but nearly direct", "valence_top_at": "zone-boundary point k = (0.5, 0.5, 0)", "conduction_bottom_at": "zone-boundary point k = (1, 0, −0.5)", "least_direct_gap_eV": 2.33, "least_direct_gap_at": "zone-boundary point k = (1, 0, −0.5)", "sizes_of_the_largest_moments_within_atomic_spheres_μB": {"Cr": 0.77}}, "structure": {"cell": {"a": 9.536, "b": 5.368, "c": 7.102, "beta": 116.85}, "sites": [["Ca", "2a", 0, 0, 0], ["Ca", "4c", 0.1988, 0.0576, 0.5973], ["Cr", "4c", 0.0971, 0.5557, 0.7893], ["O", "4c", 0.0063, 0.2774, 0.7061], ["O", "4c", 0.0418, 0.7818, 0.321], ["O", "4c", 0.1734, 0.6197, 0.0471], ["O", "4c", 0.2401, 0.5942, 0.7087]], "relaxed_in": "r²SCAN+U (U = 1 eV on Cr)", "starting_structure": "a guess, made by putting other elements into another crystal's structure, and relaxing or resizing it with learned potentials"}, "ground_state": {"method": "r²SCAN+U", "program": "dft", "energy_above_hull_meV_per_atom": 52, "band_gap_eV": 0.52, "magnetic_order": "ferromagnetic"}, "notes_on_the_results": {"notes": ["Both edges belong to the majority spin.", "The remaining notes are on the crystal's structure and ground state.", "The crystal's relaxation began in space group R-3m with 13 atoms in the primitive cell, and didn't keep that symmetry."]}, "run_times": {"this_property": ["HSE06 single point with band energies (13 atoms, 48 k-points, bands at 5 k-points, spin-polarised): 1.7 min on 16 vCPUs (AMD EPYC)."]}}